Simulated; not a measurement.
{"formula": "Sc3MgN", "space_group": "Pm", "property": "magnetic ground state among collinear orders", "method": {"name": "r²SCAN", "program": "dft", "known_error": "On metals with no moment on V to Ni or in an f shell in our tests, it told rightly whether a magnet has a net moment or is an antiferromagnet in 4 of 7, gave moments to 7 of 18 that have no magnetic order, and made weak magnets' moments several times too large. Its competing phases and elements may have used any of our builds. Put on one zero, their energies agreed within 0.13 meV per atom in nine of ten, but about one magnetic run in fifty ended in another state."}, "notes": ["The moments are spins alone, and a site's is that within a sphere whose radius is about 0.4 of its atom's shortest bond.", "A label such as Sc1 counts that element's sites, in the structure's order.", "The polarisation is averaged over about 0.1 eV.", "r²SCAN can give a metal moments that are too large, or that the real one lacks, and can choose the wrong order."], "caution": "Some of these results are doubtful; see the notes after them.", "structure": {"cell": {"a": 5.589, "b": 3.229, "c": 10.73, "beta": 99.17}, "sites": [["Sc", "1a", 0, 0, 0], ["Sc", "1a", 0.183, 0, 0.5088], ["Sc", "1a", 0.5906, 0, 0.7372], ["Sc", "1b", 0.087, 0.5, 0.7375], ["Sc", "1b", 0.6866, 0.5, 0.506], ["Sc", "1b", 0.9265, 0.5, 0.2428], ["Mg", "1a", 0.4177, 0, 0.2485], ["Mg", "1b", 0.4998, 0.5, 0.9972], ["N", "1a", 0.886, 0, 0.6234], ["N", "1b", 0.3899, 0.5, 0.6268]], "relaxed_in": "r²SCAN", "starting_structure": "a calculated one from the Alexandria database"}, "values": {"magnetic_order": "ferromagnetic", "kind_of_order_is_decided_in_this_method": false, "net_moment_μB_per_formula_unit": 0.39, "magnetisation_T": 0.047, "site_moments_μB": {"Sc1": 0.47, "Sc2": -0.11, "Sc5": -0.12, "Sc6": 0.36}, "spin_polarisation_at_fermi_level_percent": 8, "list_of_orders": [{"order": "spins opposed in none of the Sc1–Sc1 pairs at 3.22 Å and half of the Sc1–Sc6 pairs at 5.56 Å", "energy_meV_per_magnetic_atom": -7.8}, {"order": "spins opposed in none of the Sc1–Sc1 pairs at 3.22 Å, all of the Sc5–Sc6 pairs at 4.62 Å, half of the Sc1–Sc6 pairs at 5.56 Å and all of the Sc1–Sc2 pairs at 5.56 Å", "energy_meV_per_magnetic_atom": -7.0}, {"order": "parallel spins with another filling of the orbitals", "energy_meV_per_magnetic_atom": -6.0}, {"order": "parallel spins", "energy_meV_per_magnetic_atom": 0}, {"order": "the ground state's order", "energy_meV_per_magnetic_atom": 8.1}]}, "ground_state": {"method": "r²SCAN", "program": "dft", "energy_above_hull_meV_per_atom": 74}, "notes_on_the_results": {"notes": ["By their coarse meshes of k-points, the list's energies can be several meV off.", "The crystal lies 74 meV per atom above another structure of this formula, one from Alexandria in space group Pm-3m.", "The magnetic order is undecided, since the lowest states are too close to rank with confidence. One of them has opposed spins and no net moment, and the values are for another.", "This is the lowest state found from 38 collinear starts. The list's distances and energies, per magnetic atom, are from rougher runs with fewer k-points, on the structure relaxed from parallel spins. With the two compared states relaxed and with the full k-points, the best other state lies 0.5 meV per magnetic atom higher. The list leaves out further states, from −1.6 up. The atoms that count as magnetic here are 1/3 of the Sc."]}}